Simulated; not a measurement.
{"formula": "K2(N3)Cl", "space_group": "P4/mbm", "property": "effective masses", "method": {"name": "r²SCAN without spin–orbit coupling or phonons, as the bare bands' conductivity masses, averaged over each edge's carriers at 300 K", "program": "The DFT code and BoltzTraP2 26.3.1", "known_error": "In our tests against HSE06 with spin–orbit coupling, r²SCAN's mean masses were 8% off for the electrons of 12 semiconductors and 13% off for the holes of nine, which were mostly too light."}, "notes": ["A carrier's mass is the harmonic mean over directions.", "The distance to the next band is the least at one k-point, among the states within 0.1 eV of the edge.", "Values are capped at 50 mₑ. A heavier mass is only rough, and the interpolation's noise can make it far too light.", "The remaining notes are on the crystal's structure and ground state.", "r²SCAN makes azides too stable beside N₂. So an azide can seem stable though the real one would release energy by giving off N₂.", "The gap in r²SCAN is typically 20 to 30% too narrow, by our tests."], "values": {"electron_mass_mₑ": 0.88, "electron_masses_by_direction_mₑ": {"in the ab plane": 0.69, "along c": 2.0}, "electron_density_of_states_mass_mₑ": 0.97, "effective_density_of_conduction_states_at_300_K_per_cm3": 2.4e+19, "conduction_bottom_at": "Z", "distance_to_the_next_conduction_band_eV": 0.33, "hole_mass_mₑ": 1.9, "hole_masses_by_direction_mₑ": {"in the ab plane": 1.2, "along c": "over 50"}, "hole_density_of_states_mass_mₑ": 3.7, "effective_density_of_valence_states_at_300_K_per_cm3": 1.8e+20, "valence_top_at": "Z", "distance_to_the_next_valence_band_eV": 0.6}, "structure": {"cell": {"a": 5.775, "c": 7.239}, "sites": [["K", "4e", 0, 0, 0.2431], ["N", "2c", 0, 0.5, 0.5], ["N", "4h", 0.1437, 0.6437, 0.5], ["Cl", "2d", 0, 0.5, 0]], "relaxed_in": "r²SCAN", "starting_structure": "a calculated one, made by putting other elements into a structure from the Materials Project or the Crystallography Open Database and relaxing it with the learned potential PET-OMat"}, "ground_state": {"method": "r²SCAN", "program": "dft", "energy_above_hull_meV_per_atom": 27, "magnetic_order": "none"}, "notes_on_the_results": {"notes": ["Holes, whose edge lies at Z: 1.25 mₑ in the ab plane and over 100000 along c, with a harmonic mean of 1.87. Their density-of-states mass, with all bands and valleys, is 3.73 mₑ. At the edge's own wavevector, the next band lies 0.69 eV lower. Among the states within 0.1 eV of the edge, that vertical distance falls to about 0.60 eV."]}, "run_times": {"this_property": ["r²SCAN single point with band energies, 3 runs (12 atoms, 36 k-points): from 5 s (bands at 1 k-point) to 11 s (bands at 73 k-points) on 4 vCPUs (Intel Xeon), summing to 24 s.", "r²SCAN single point with band energies, 3 runs (12 atoms, 36 k-points): from 14 s (bands at 111 k-points) to 15 s (bands at 320 k-points) on 16 vCPUs (Intel Xeon), summing to 44 s.", "BoltzTraP2, band interpolation and Boltzmann transport (12 atoms, 3 bands, 190 irreducible k-points): 3 s on 4 vCPUs (AMD EPYC).", "Together these used 14 vCPU-minutes."]}}